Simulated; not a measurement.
{"material": "amorphous SiO₂/largely crystalline HfO₂ with an oxide layer of 75% Be and 25% In", "family": "dipole layers between amorphous silica and largely crystalline hafnia", "design": {"dopant": "In", "codopant": "Be", "share": 75}, "added_cations_1e14_per_cm2": {"Be": 5.44, "In": 1.81}, "method": "Learned potentials made this structure. NEP89 quenched the two films, and PET-MAD relaxed them, and then, with every mass set to 25 u, melted the middle of the stack at 5000 K, held it at 3200 K for 4.5 ps, cooled it to 1400 K in 9 ps and then to 100 K, and relaxed it. r²SCAN at 500 eV (PAW, Γ point, dipole correction) then relaxed it for up to 12 steps, towards 0.12 eV/Å. Atoms tagged 0 stayed where the potentials put them, and those tagged 2 moved as one body. The undoped stacks' and crystalline oxides' values were calculated beforehand in the DFT code, with the same PAW files. A threshold shift is the vacuum step of a blank, which is the same stack with a layer of HfO₂, less this stack's.", "check_against_measurements": "This method missed its check: for six elements, differences between mean shifts were 0.32 V off, where 0.25 was allowed and predicting no change gives 0.44. That supports a large change's direction, and not its size. The other quantities are unchecked. No measured shift was compared for Be. No measured shift was compared for In.", "limits": "There is no silicon channel, gate metal or fixed charge, and the layer was put at the interface by hand. The potentials have no explicit long-range electrostatics. PET-MAD's energies favour large dipoles more than r²SCAN's do, so it probably exaggerates differences between layers. The slab's free faces can set its gap. The melt's height is fixed by an assumed volume for each oxide, which the added thickness mostly repeats.", "note": "This is one small glass. Its step scatters from glass to glass by 0.6 to 1.2 V, depending on the layer, so only the mean of many is a prediction. A state's shares are as the DFT code divides it among the atoms, and another division would give other shares.", "zero_of_the_shifts": "The blank only adds HfO₂ to HfO₂, which should shift nothing, yet its vacuum step lies 0.26 ± 0.05 V from that of the stack with no layer, for an unknown cause. So the zero of these shifts is unsure by about that much, and those from the blank were mostly more negative than the measured ones.", "threshold_shift_of_all_cells_V": {"mean": 0.143, "standard_error": 0.076, "cells": 128, "mean_from_the_stack_with_no_layer": 0.407}, "r2SCAN": {"vacuum_step_hafnia_less_silica_eV": -2.147, "slab_gap_eV": 3.902, "highest_filled_state_shares": {"O": 0.95, "Si": 0.02, "Hf": 0.0, "Be": 0.02, "In": 0.01}, "lowest_empty_state_shares": {"O": 0.49, "Si": 0.02, "Hf": 0.38, "Be": 0.01, "In": 0.1}, "threshold_shift_V": 1.399, "largest_force_left_eV_per_angstrom": 0.11, "dopants": {"Be": {"effective_coordination_number": 3.33, "oxygen_bond_angstrom": 1.602, "share_of_its_oxygens_on_Si": 0.28, "share_of_its_oxygens_on_Hf": 0.83}, "In": {"effective_coordination_number": 4.08, "oxygen_bond_angstrom": 2.068, "share_of_its_oxygens_on_Si": 0.5, "share_of_its_oxygens_on_Hf": 0.75}}, "Si_O_Si_bridges": 42, "oxygens_on_one_Si": 12, "O_O_bonds": 0}, "structure_from_the_learned_potentials": {"cell_angstrom": [10.5, 10.5, 28.0], "elements": "O Si Si O Si Si O O O O O O O O Si Si O Si O O Si O Si O O O O O O O O O Si Si Si Si O Si O O O O O O O O O Si Si Si O O Si O Si Si Si O O Si O Si O O O O O O O O Si O O O O Hf O Hf Hf O O Hf O O Hf O O O O O O O O O Hf O O O O Hf Hf O Hf Hf Hf O O Hf O Hf O O Hf Hf Hf O Hf O Hf Hf O Hf O O O O O O O O O O O O Hf O O Hf O O Hf Hf O O O O Be Be O In O Be Be O O Be O O Be O In", "tags": "00111101010010011110101010000111100000111001111110000100010111100000100121211221211121122222111212121221122221222221121211111112212111122221121211111111111111111", "positions_angstrom": [[3.792, 8.636, 7.748], [7.759, 6.128, 6.015], [9.727, 1.162, 9.539], [5.287, 0.775, 13.021], [10.4, 8.79, 8.967], [1.516, 10.218, 10.866], [2.529, 9.743, 5.819], [3.922, 5.097, 9.912], [0.84, 8.974, 7.622], [9.634, 7.37, 9.07], [9.82, 1.981, 8.15], [0.315, 0.647, 6.13], [0.965, 8.868, 10.184], [5.934, 2.507, 5.724], [5.158, 8.145, 8.489], [7.308, 5.344, 12.816], [7.666, 4.0, 11.929], [3.155, 1.291, 9.154], [6.132, 4.89, 13.822], [5.305, 6.587, 8.107], [1.441, 10.111, 14.003], [7.894, 6.068, 7.626], [5.704, 7.75, 11.649], [7.062, 10.428, 5.679], [6.533, 3.11, 9.681], [6.581, 5.103, 5.567], [7.075, 1.338, 7.877], [5.059, 8.904, 5.442], [7.426, 7.683, 5.606], [5.218, 8.124, 10.104], [8.777, 4.531, 16.864], [6.218, 0.658, 10.469], [7.925, 3.55, 10.403], [0.003, 4.905, 6.154], [1.467, 10.311, 6.904], [2.9, 5.617, 5.948], [6.392, 8.9, 7.747], [5.436, 4.038, 6.032], [4.297, 3.571, 11.964], [4.484, 7.377, 12.6], [8.814, 2.174, 10.427], [0.161, 3.307, 6.001], [8.515, 2.015, 5.828], [6.827, 6.529, 11.792], [1.461, 9.894, 12.432], [0.529, 0.98, 10.516], [2.836, 2.735, 9.826], [1.274, 4.058, 13.104], [6.104, 1.607, 9.161], [7.073, 1.446, 6.258], [10.377, 5.223, 7.753], [4.625, 1.343, 8.456], [3.629, 8.592, 6.112], [8.713, 4.814, 9.74], [6.535, 8.962, 6.108], [9.963, 1.967, 6.53], [4.356, 5.309, 8.372], [0.429, 0.804, 14.425], [9.2, 5.596, 5.433], [3.225, 3.954, 10.835], [2.983, 0.166, 10.336], [6.435, 0.202, 12.056], [9.388, 10.092, 9.134], [1.372, 5.433, 5.48], [4.016, 4.548, 5.361], [2.956, 5.472, 7.573], [5.168, 4.098, 7.647], [2.117, 0.875, 7.977], [1.838, 4.451, 11.631], [3.246, 7.139, 5.54], [9.157, 5.873, 8.606], [2.398, 3.09, 13.769], [4.284, 7.529, 22.639], [9.18, 1.885, 17.95], [0.786, 10.344, 22.594], [6.062, 5.196, 18.569], [2.918, 3.827, 16.874], [0.786, 3.724, 21.104], [4.286, 8.975, 21.117], [8.004, 9.355, 18.967], [6.038, 5.139, 20.623], [4.474, 3.894, 13.889], [4.361, 6.393, 18.16], [4.57, 2.255, 15.099], [4.285, 3.723, 21.106], [6.358, 8.251, 16.578], [2.038, 6.37, 16.558], [6.038, 10.389, 20.633], [0.785, 5.089, 22.579], [7.784, 10.343, 22.594], [7.788, 5.09, 22.579], [2.536, 5.138, 20.623], [4.014, 8.088, 15.215], [3.09, 1.138, 16.88], [2.619, 0.114, 18.534], [7.783, 2.285, 22.635], [3.556, 5.623, 14.42], [7.783, 7.53, 22.638], [0.327, 3.142, 16.278], [6.035, 6.385, 22.209], [9.599, 4.432, 15.034], [4.284, 2.283, 22.637], [0.786, 8.977, 21.12], [4.517, 8.104, 17.196], [0.826, 7.958, 17.186], [2.536, 2.609, 20.822], [9.536, 7.862, 20.828], [7.786, 8.976, 21.118], [9.534, 10.389, 20.638], [7.642, 2.76, 17.068], [6.035, 7.862, 20.826], [2.535, 10.39, 20.635], [9.535, 6.384, 22.209], [9.534, 1.142, 22.218], [2.535, 6.385, 22.209], [0.991, 5.217, 14.286], [9.539, 5.434, 18.502], [0.786, 2.286, 22.634], [2.467, 5.158, 18.28], [6.035, 1.138, 22.216], [0.958, 1.278, 18.41], [9.739, 0.089, 18.574], [0.625, 3.953, 18.802], [9.618, 6.864, 16.881], [4.181, 1.335, 19.106], [9.695, 9.4, 16.947], [0.833, 6.513, 18.701], [9.535, 2.61, 20.824], [4.29, 10.341, 22.591], [4.312, 4.001, 19.002], [4.287, 5.089, 22.58], [2.976, 0.07, 14.497], [2.653, 9.086, 17.058], [6.274, 1.359, 17.759], [4.475, 2.52, 17.439], [9.536, 5.138, 20.622], [6.034, 2.61, 20.823], [7.784, 3.724, 21.105], [2.536, 7.864, 20.827], [5.96, 3.99, 16.962], [8.082, 8.14, 17.409], [2.535, 1.14, 22.217], [4.538, 9.382, 18.829], [0.786, 7.53, 22.638], [7.702, 3.924, 19.0], [7.669, 6.534, 18.598], [2.215, 5.732, 15.162], [5.478, 0.405, 19.058], [7.935, 0.583, 12.521], [9.189, 1.625, 13.555], [10.296, 3.373, 13.219], [2.86, 9.099, 15.393], [4.132, 7.067, 14.02], [1.325, 8.786, 14.941], [0.859, 9.219, 18.945], [4.369, 0.939, 14.181], [8.568, 5.622, 13.808], [6.465, 9.089, 12.11], [0.222, 2.638, 17.833], [8.32, 2.74, 15.105], [1.93, 2.156, 15.556]]}, "structure_after_r2SCAN": {"cell_angstrom": [10.5, 10.5, 28.0], "elements": "O Si Si O Si Si O O O O O O O O Si Si O Si O O Si O Si O O O O O O O O O Si Si Si Si O Si O O O O O O O O O Si Si Si O O Si O Si Si Si O O Si O Si O O O O O O O O Si O O O O Hf O Hf Hf O O Hf O O Hf O O O O O O O O O Hf O O O O Hf Hf O Hf Hf Hf O O Hf O Hf O O Hf Hf Hf O Hf O Hf Hf O Hf O O O O O O O O O O O O Hf O O Hf O O Hf Hf O O O O Be Be O In O Be Be O O Be O O Be O In", "tags": "00111101010010011110101010000111100000111001111110000100010111100000100121211221211121122222111212121221122221222221121211111112212111122221121211111111111111111", "positions_angstrom": [[3.792, 8.636, 7.748], [7.759, 6.128, 6.015], [9.72, 1.155, 9.526], [5.321, 0.754, 12.969], [10.4, 8.784, 8.96], [1.523, 10.237, 10.818], [2.529, 9.743, 5.819], [3.975, 5.131, 9.913], [0.84, 8.974, 7.622], [9.634, 7.366, 9.081], [9.82, 1.981, 8.15], [0.315, 0.647, 6.13], [0.981, 8.876, 10.162], [5.934, 2.507, 5.724], [5.158, 8.145, 8.489], [7.311, 5.429, 12.666], [7.664, 3.998, 11.908], [3.157, 1.302, 9.136], [6.146, 5.061, 13.711], [5.305, 6.587, 8.107], [1.427, 10.309, 13.91], [7.894, 6.068, 7.626], [5.728, 7.787, 11.568], [7.062, 10.428, 5.679], [6.528, 3.1, 9.674], [6.581, 5.103, 5.567], [7.075, 1.338, 7.877], [5.059, 8.904, 5.442], [7.426, 7.683, 5.606], [5.184, 8.208, 10.08], [8.795, 4.872, 16.63], [6.269, 0.642, 10.445], [7.921, 3.543, 10.376], [0.003, 4.905, 6.154], [1.467, 10.311, 6.904], [2.9, 5.617, 5.948], [6.392, 8.9, 7.747], [5.436, 4.038, 6.032], [4.321, 3.562, 11.905], [4.51, 7.432, 12.514], [8.82, 2.168, 10.445], [0.161, 3.307, 6.001], [8.515, 2.015, 5.828], [6.81, 6.53, 11.576], [1.429, 9.94, 12.379], [0.54, 0.999, 10.474], [2.844, 2.762, 9.773], [1.301, 4.214, 12.964], [6.105, 1.594, 9.151], [7.073, 1.446, 6.258], [10.377, 5.223, 7.753], [4.625, 1.343, 8.456], [3.629, 8.592, 6.112], [8.716, 4.801, 9.728], [6.535, 8.962, 6.108], [9.963, 1.967, 6.53], [4.356, 5.309, 8.372], [0.426, 1.019, 14.29], [9.2, 5.596, 5.433], [3.26, 3.97, 10.773], [2.998, 0.194, 10.331], [6.483, 0.187, 12.028], [9.385, 10.085, 9.134], [1.372, 5.433, 5.48], [4.016, 4.548, 5.361], [2.956, 5.472, 7.573], [5.168, 4.098, 7.647], [2.117, 0.875, 7.977], [1.886, 4.547, 11.501], [3.246, 7.139, 5.54], [9.157, 5.873, 8.606], [2.407, 3.267, 13.684], [4.325, 7.955, 22.408], [9.212, 2.26, 17.804], [0.828, 10.77, 22.363], [6.083, 5.554, 18.328], [2.923, 4.096, 16.681], [0.827, 4.15, 20.873], [4.328, 9.401, 20.886], [8.064, 9.722, 18.742], [6.079, 5.565, 20.391], [4.492, 4.058, 13.787], [4.423, 6.76, 17.879], [4.686, 2.435, 14.949], [4.326, 4.149, 20.875], [6.413, 8.797, 16.321], [1.971, 6.601, 16.347], [6.079, 10.814, 20.401], [0.826, 5.515, 22.348], [7.825, 10.769, 22.362], [7.829, 5.516, 22.348], [2.577, 5.563, 20.392], [4.027, 8.271, 15.066], [3.18, 1.403, 16.661], [2.671, 0.437, 18.315], [7.824, 2.711, 22.404], [3.562, 5.78, 14.324], [7.824, 7.956, 22.406], [0.328, 3.448, 16.096], [6.076, 6.811, 21.978], [9.62, 4.673, 14.826], [4.325, 2.709, 22.406], [0.827, 9.403, 20.888], [4.617, 8.491, 16.998], [0.848, 8.28, 16.966], [2.578, 3.035, 20.59], [9.577, 8.288, 20.596], [7.827, 9.402, 20.887], [9.576, 10.815, 20.406], [7.671, 3.088, 16.874], [6.076, 8.288, 20.595], [2.576, 10.816, 20.403], [9.576, 6.81, 21.978], [9.575, 1.568, 21.987], [2.576, 6.811, 21.978], [1.004, 5.425, 14.071], [9.539, 5.81, 18.259], [0.827, 2.711, 22.402], [2.477, 5.484, 18.048], [6.076, 1.564, 21.985], [1.019, 1.632, 18.118], [9.794, 0.451, 18.343], [0.654, 4.315, 18.579], [9.629, 7.227, 16.668], [4.206, 1.716, 18.907], [9.743, 9.769, 16.717], [0.849, 6.875, 18.506], [9.576, 3.036, 20.592], [4.331, 10.767, 22.36], [4.343, 4.387, 18.776], [4.328, 5.515, 22.348], [2.974, 0.246, 14.368], [2.718, 9.358, 16.888], [6.324, 1.697, 17.607], [4.505, 2.846, 17.23], [9.578, 5.563, 20.39], [6.075, 3.036, 20.592], [7.826, 4.15, 20.873], [2.577, 8.289, 20.596], [5.992, 4.304, 16.748], [8.111, 8.546, 17.159], [2.577, 1.566, 21.986], [4.57, 9.76, 18.647], [0.827, 7.956, 22.407], [7.745, 4.325, 18.774], [7.65, 6.921, 18.307], [2.2, 5.915, 14.991], [5.529, 0.824, 18.855], [7.971, 0.554, 12.55], [9.165, 1.85, 13.343], [10.324, 3.538, 13.051], [2.887, 9.29, 15.234], [4.142, 7.197, 13.928], [1.323, 8.987, 14.86], [0.9, 9.602, 18.727], [4.4, 1.091, 14.08], [8.588, 5.818, 13.578], [6.548, 9.074, 12.067], [0.242, 2.991, 17.646], [8.347, 2.985, 14.926], [1.867, 2.347, 15.444]]}, "run_times": ["melt and quench of 2 cells with the learned potential PET-MAD, 64 runs (161 atoms): 4,097 to 6,039 s each on 4 vCPUs (AMD EPYC).", "r²SCAN relaxation, 128 runs (161 atoms): 120 to 942 s each on 16 vCPUs (AMD EPYC, Intel Xeon).", "HSE06 single point, 4 runs (161 atoms): 430 to 622 s each on 16 vCPUs (AMD EPYC)."]}